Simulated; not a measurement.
{"formula": "CrP2O8", "space_group": "C2/c", "property": "band gap and magnetic moments under pressure", "method": {"name": "r²SCAN, from cells of slightly less and more volume with the shape and atoms relaxed, at 0 K", "program": "dft", "known_error": "In our tests of r²SCAN on nine mostly stiff crystals without moments, the gap's dE/d ln V was on average 1.0 eV from the measured one and its dE/dP 7 meV per GPa, though a soft crystal's error per GPa can be many times that, and those tests say nothing of a magnet's slopes."}, "notes": ["The remaining notes are on the crystal's structure and ground state.", "r²SCAN can choose the wrong magnetic order, or give one to a crystal that really has none."], "caution": "Some of these results are doubtful; see the notes after them.", "values": {"gap_slope_with_pressure_meV_per_GPa": 23.9, "gap_slope_with_log_volume_eV": -0.73, "least_direct_gap_slope_with_log_volume_eV": -0.02, "log_moment_slope_with_log_volume": 0.16, "hydrostatic_bulk_modulus_GPa": 30.5}, "structure": {"cell": {"a": 8.979, "b": 4.853, "c": 13.502, "beta": 106.74}, "sites": [["Cr", "4a", 0, 0, 0], ["P", "8f", 0.1267, 0.4645, 0.3896], ["O", "8f", 0.0302, 0.2052, 0.39], ["O", "8f", 0.0868, 0.3114, 0.9551], ["O", "8f", 0.0854, 0.4318, 0.7707], ["O", "8f", 0.2028, 0.0998, 0.5876]], "relaxed_in": "r²SCAN", "starting_structure": "a calculated one from the Alexandria database"}, "ground_state": {"method": "r²SCAN", "program": "dft", "energy_above_hull_meV_per_atom": 139, "band_gap_eV": 0.18, "magnetic_order": "ferromagnetic", "kind_of_order_is_decided_in_this_method": false}, "notes_on_the_results": {"notes": ["With 1% less and more volume (steps of 0.01 in ln V), and the shape and atoms relaxed, in the same magnetic order, the pressure changes by +0.31 and −0.30 GPa, which is a bulk modulus of 30.5 GPa. Each 1% of volume changes a by 0.06%, b by 0.39% and c by 0.60%, and the angles too.", "The r²SCAN gap changes by +7 meV when squeezed and by −8 meV when stretched, so dE/d ln V is −0.73 eV and dE/dP is 23.9 meV per GPa.", "The least direct gap changes by 0 meV when squeezed and by 0 meV when stretched, so its dE/d ln V is −0.02 eV and its dE/dP is 0.5 meV per GPa.", "The integral of the spin density's size, which is 0.22 μB per atom, changes by −0.16% when squeezed and by +0.17% when stretched, so d ln m/d ln V is 0.16. The net moment doesn't change.", "A slope of under 1 eV in the volume is within the method's error, so even its sign is unsure.", "The remaining notes are on the crystal's structure and ground state.", "The magnetic order is undecided, since the lowest states are too close to rank with confidence.", "Without a U, the gap in r²SCAN of a compound with moments on an open d shell can be several times too narrow."]}, "run_times": {"this_property": ["r²SCAN relaxation in a fixed cell, 7 runs (22 atoms, 162 k-points, spin-polarised): from 30 s (2 steps) to 86 s (7 steps) on 16 vCPUs (AMD EPYC), summing to 7.0 min.", "r²SCAN single point with band energies, 3 runs (22 atoms, 162 k-points, spin-polarised): from 32 s (bands at 150 k-points) to 53 s (bands at 151 k-points) on 16 vCPUs (AMD EPYC), summing to 2.1 min.", "Together these used 2.4 vCPU-hours."]}}